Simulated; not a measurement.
{"formula": "V6IrGa", "space_group": "Amm2", "property": "Bader charges", "method": {"name": "r²SCAN, with Bader's analysis of the density", "program": "our DFT code", "known_error": "In our tests on over 100 crystals, our DFT code's and VASP's mean charges of an element differed by 0.01 e in the median, and by about 0.3 e at most, in perchlorates, where our DFT code's match a calculation with all the electrons."}, "notes": ["Sites are numbered by element in the order of the structure's list, and are given only where an element's atoms differ by 0.05 e or more.", "A Bader charge is not an oxidation state: in a salt it's usually smaller, and in an alloy it also counts how the atoms share the space.", "Our own script averages the atoms' charges, and gives any maximum of the density on a bond between two like atoms of a non-metal or metalloid to those atoms.", "Electrons between the atoms, as in an electride, count as an atom's unless the density has a maximum there.", "The values leave out spin–orbit coupling."], "caution": "The crystal's structure or ground state is in some doubt; see the notes after the results.", "structure": {"cell": {"a": 4.228, "b": 5.954, "c": 8.491}, "sites": [["V", "2a", 0, 0, 0], ["V", "2b", 0.5, 0, 0.2584], ["V", "4d", 0, 0.2395, 0.2525], ["V", "4e", 0.5, 0.2424, 0.0122], ["Ir", "2a", 0, 0, 0.5094], ["Ga", "2b", 0.5, 0, 0.7645]], "relaxed_in": "r²SCAN", "starting_structure": "a calculated one from the Alexandria database"}, "values": {"mean_charges_e": {"V": 0.5, "Ir": -2.2, "Ga": -0.8}, "charges_of_unlike_sites_e": {"V1": 0.33, "V2": 0.24, "V3": 0.62, "V4": 0.6}, "mean_basin_volumes_Å3": {"V": 11.5, "Ir": 22.3, "Ga": 15.8}}, "ground_state": {"method": "r²SCAN", "program": "our DFT code", "energy_above_hull_meV_per_atom": 85, "magnetic_order": "none"}, "notes_on_the_results": {"notes": ["The remaining notes are on the crystal's structure and ground state.", "Another structure of this formula, one from OQMD in space group Pm-3, lies 72 meV per atom below the crystal."]}, "run_times": {"this_property": ["Our DFT code, r²SCAN single point with Bader charges (8 atoms, 900 k-points): 92 s on 4 vCPUs (Intel Xeon)."]}}